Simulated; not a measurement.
{"formula": "Sb2AsP", "space_group": "Cm", "property": "Mössbauer parameters", "of": {"nucleus": "121Sb"}, "method": {"name": "r²SCAN+rVV10", "program": "dft", "known_error": "In our tests its isomer shifts missed 16 measured ones by 0.5 mm/s on average, and its quadrupole couplings missed 83 measured ones of various elements, three of them Sb's, by 10% in the median."}, "notes": ["The parameters are for atoms at rest. Velocities are for the γ ray of 37.13 keV. The coupling is eQVzz, for the ground level's tabulated quadrupole moment Q of −543 mb (Stone, IAEA, INDC(NDS)-0833, 2021). A site's number counts its element's sites in the structure's order.", "The isomer shift is against InSb, from the density at the nucleus by a straight line that is fitted to the measured shifts of 16 sites. In our tests that line put InSb itself at +0.47 mm/s, and not at zero. How well it ranks similar crystals hasn't been tested.", "Spin–orbit coupling is left out, which can move the gradients at and beside Sb. In our tests it moved some heavy elements' by next to nothing, and Bi's in Bi₂Se₃ by over half."], "caution": "The crystal's structure or ground state is in some doubt; see the notes after the results.", "values": {"sites": {"Sb1": {"isomer_shift_mm_per_s": -2.78, "quadrupole_coupling_mm_per_s": 8.27, "Vzz_1e21_V_per_m2": -18.9, "asymmetry": 0.14, "Vzz_axis": "at 48° to its shortest bond (to P)"}, "Sb2": {"isomer_shift_mm_per_s": -2.96, "quadrupole_coupling_mm_per_s": 9.32, "Vzz_1e21_V_per_m2": -21.3, "asymmetry": 0.03, "Vzz_axis": "at 65° to its shortest bond (to P)"}}, "mean_isomer_shift_mm_per_s": -2.87}, "structure": {"cell": {"a": 11.614, "b": 3.912, "c": 4.641, "beta": 90.37}, "sites": [["Sb", "2a", 0, 0, 0], ["Sb", "2a", 0.2665, 0, 0.4757], ["As", "2a", 0.4903, 0, 0.6112], ["P", "2a", 0.7849, 0, 0.1112]], "relaxed_in": "r²SCAN+rVV10", "starting_structure": "a calculated one from the Alexandria database"}, "ground_state": {"method": "r²SCAN+rVV10", "program": "dft", "energy_above_hull_meV_per_atom": 57, "magnetic_order": "none"}, "notes_on_the_results": {"notes": ["By Löwdin's projections, Sb1's valence shell holds 1.76 s and 2.89 p electrons, of which the p orbital along the axis of Vzz holds 1.12 electrons, and the two across it 0.89 each on average; Sb2's valence shell holds 1.77 s and 2.86 p electrons, of which the p orbital along the axis of Vzz holds 1.13 electrons, and the two across it 0.87 each on average. These counts move charge from anions to cations, so they compare only between sites with like neighbours, and to about 0.03 electron. In our tests such counts followed large changes of a gradient, but not always those of about 10%. In a few test crystals an s electron was worth about −19 mm/s of shift, and a p electron +1.", "The remaining notes are on the crystal's structure and ground state.", "In r²SCAN+rVV10, a gap as narrow as this crystal's is often half the real one, or less."]}, "run_times": {"this_property": ["r²SCAN+rVV10 single point with electric field gradients (4 atoms, 384 k-points): 18 s on 4 vCPUs (Intel Xeon).", "r²SCAN+rVV10 single point (4 atoms, 384 k-points): 20 s on 4 vCPUs (Intel Xeon).", "Together these used 2.5 vCPU-minutes."]}}